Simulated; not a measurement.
{"formula": "Y2Mo3O12", "space_group": "P-42_1m", "property": "point defect", "of": {"defect": "Zr on Y's site"}, "method": {"name": "r²SCAN supercell at one k-point, searched from several starting structures in PBEsol, corrected for its size, and set against HSE06's band edges", "program": "VASP 6.6.1, with our DFT code for the band edges and the permittivity, and pydefect 0.10.1 for the correction"}, "notes": ["Charges from +1 to −1 were calculated, in a supercell of 68 atoms whose images lie 10.4 Å apart. There, at one mean-value k-point, away from Γ, VASP relaxed eleven defect structures with PBEsol, and then, with r²SCAN, the best at each charge that the defect held. A relaxation stops, often at its first step in the second functional, once it is predicted to gain under 4 meV more in the first or 8 meV in the second, and that gain is counted. One that runs out of steps may have up to 50 meV left. The size correction (after Kumagai and Oba) uses a static permittivity of 8.0 to 8.3 by axis.", "Only the nearest neighbours are listed, so longer bonds may be left out. In such a compound of Mo, HSE06's gap may be too wide as well as too narrow, and the levels' depths err with it. The edges' error also passes into the formation energies of charged states, and of those with a shallow or localised carrier.", "The remaining notes are on the crystal's structure and ground state.", "A real form can lie above another if it is made at high pressure or temperature. DFT can also misrank two forms, as r²SCAN puts rutile above anatase, and hcp Co above bcc.", "In a wide-gap oxide of Ti, V, Nb, Ta, Mo or W, the gap in r²SCAN is typically 0 to 15% below the measured edge of absorption, by our tests."], "caution": "Some of these results are doubtful; see the notes after them.", "structure": {"cell": {"a": 7.366, "c": 10.569}, "sites": [["Y", "4e", 0.1865, 0.6865, 0.2615], ["Mo", "2a", 0, 0, 0], ["Mo", "4e", 0.2069, 0.7069, 0.6444], ["O", "4e", 0.1946, 0.6946, 0.4789], ["O", "4e", 0.3734, 0.8734, 0.6904], ["O", "8f", 0.0045, 0.225, 0.704], ["O", "8f", 0.0407, 0.8095, 0.0967]], "relaxed_in": "r²SCAN", "starting_structure": "a calculated one from the Materials Project"}, "values": {"host_band_gap_eV": 5.02, "stable_charges": [1, 0], "further_charges_may_be_stable": true, "transition_levels": [{"charges": "+1/0", "above_valence_band_eV": 3.78, "below_conduction_band_eV": 1.24, "kind": "electron localised at the defect"}], "formation_energy_with_fermi_level_at_valence_band_top_eV": {"+1": -2.64, "0": 1.14}, "formation_energy_with_fermi_level_in_mid_gap_eV": -0.13, "growth_for_these_energies": {"favours_the_defect": "most", "chemical_potentials_from_elements_at_0_K_eV": {"Zr": -7.01, "Y": -7.26}, "in_equilibrium_with": ["solid Y₂Mo₄O₁₅ from the Materials Project", "solid ZrO₂ from the Materials Project", "solid YMo₁₆O₄₄ (structure by analogy)"]}, "unpaired_electrons": {"+1": 0, "0": 1}, "capture_of_a_carrier": {"charge_before": 0, "captures": "hole", "zero_phonon_line_eV": 3.78, "relaxation_energy_eV": 1.03, "mean_phonon_energy_meV": 86, "huang_rhys_factor": 11.9, "classical_barrier_to_nonradiative_capture_eV": 1.85, "emission_peak_if_radiative_eV": 2.75, "emission_width_at_300_K_eV": 0.72}}, "ground_state": {"method": "r²SCAN", "program": "our DFT code", "energy_above_hull_meV_per_atom": 8, "magnetic_order": "none"}, "notes_on_the_results": {"notes": ["Aligned by the mean electrostatic potential, HSE06's valence-band top lies 0.70 eV below r²SCAN's, and its conduction-band bottom 0.36 eV above r²SCAN's, whose gap is 3.96 eV with the supercell's settings. Unless it is said below, a deep level stays put while those edges move, so its depth changes by that edge's shift.", "At the level (+1/0) the electron is localised on a single Mo (one with 4 O neighbours). Its energy is taken from the orbital that it fills, in the distorted cell with that orbital empty, since r²SCAN would spread it out, and moves with the conduction-band bottom from r²SCAN to HSE06. It isn't known whether the defect can turn negative, since no starting structure put a second electron into the first one's distortion.", "At a charge of +1, it has 7 O at 2.08 to 2.27 Å, where Y had 7 O at 2.24 to 2.40 Å. At a charge of 0 the defect has the localised electron. 65% of its orbital is on one Mo, with 14% in all on two O nearby. The Mo's 4 bonds to O, of 1.74 to 1.80 Å, lengthen by between 0.04 and 0.09 Å.", "At a charge of 0 the defect can capture a hole from the valence-band top, which frees 3.78 eV. The atoms then move, by 2.2 amu^½ Å in mass-weighted distance, and give 1.03 eV to phonons, so the emission peaks at 2.75 eV. Of that relaxation, 0.28 eV is the correction for the cell's size, mostly for the ions' polarisation beyond it. The motion and its forces are only those within the cell. By the forces that set off that motion, the phonons' mean energy is 86 meV, and so the Huang–Rhys factor is 12. That makes the band 0.70 eV wide at half its height in the cold, and 0.72 eV at 300 K. The two states' parabolas cross 1.8 eV up, which is the classical barrier to capture without light. Any error in HSE06's gap passes into these energies. Stiff modes rule the phonons' mean energy, so the Huang–Rhys factor is a lower bound. The hole is taken from its band's edge, though by this method it first traps itself in this crystal, by 0.69 eV, which would lower the zero-phonon line by as much. In our tests in GaN, this method's emission peaks were 0.15 to 0.9 eV too low.", "Where Zr has a partly filled d or f shell, its levels are less sure, since r²SCAN misplaces such a shell. At a charge of −1 the extra electrons spread widely from each of the search's usual starting structures that settled in PBEsol, whose conduction band lies too low. So four distorted starting structures were relaxed again at a k-point where that band lies 0.21 eV higher. None gave a settled structure with those electrons localised in the gap. A DX centre isn't ruled out.", "These further numbers aren't settled. A state at a charge of −1 isn't counted, since this method can't put a further, loosely held electron on the same footing as the trapped first one. If it is counted, then by r²SCAN's own states, at +1, 0 and −1, without the trapped one, (0/−1) lies 0.22 eV below the conduction-band bottom. A carrier in a wide orbital is counted from its band edge there, and moves with it from r²SCAN to HSE06. The energy of so spread an electron depends on the cell. At its one k-point, the perfect crystal's lowest empty level lies 0.13 eV above the conduction-band bottom.", "By this method an electron also traps itself in the perfect crystal, by 0.67 eV, so no more than the rest of its depth binds it to the defect.", "O₂ is taken as no richer than at 1000 K and 1 bar, and all else is at 0 K. With the Fermi level less than 2.64 eV above the valence-band top its energy is below zero, so it would form until it had pushed the Fermi level back.", "The remaining notes are on the crystal's structure and ground state.", "The crystal lies 8 meV per atom above another structure of this formula, one built by analogy with a form of Sm₂Mo₃O₁₂, in space group C2/c."], "on_the_method": {"known_error": "Twenty donors' levels were 0.15 eV from measured ones on average, but the seven deeper than 0.1 eV were 0.4 off and the worst 1.4; formation energies were 0.5 eV off for Schottky and Frenkel pairs, nearly all in halides, and a like calculation of neutral oxygen vacancies was 0.8 eV off."}}, "run_times": {"this_property": ["Our DFT code, r²SCAN single point (34 atoms, 3×3×3 k-mesh): 24 s on 4 vCPUs (Intel Xeon).", "Our DFT code, HSE06 single point with band energies (34 atoms, 8 k-points, bands at 1 k-point): 2.3 min on 16 vCPUs (Intel Xeon).", "Our DFT code, r²SCAN single point with band energies (34 atoms, 32 k-points, bands at 4 k-points): 42 s on 4 vCPUs (Intel Xeon).", "Our DFT code, r²SCAN DFPT Γ-point phonons, permittivity and Born charges with their ground state (34 atoms, 3×3×3 k-mesh, further k-points of its own for the field's response): 1.7 min on 16 vCPUs (AMD EPYC).", "pydefect, finite-size charge corrections, 19 runs: 2 s each on 4 vCPUs, summing to 38 s.", "Its runs, timed or not, include those on the perfect crystal, and any on an element, but not those behind its hull of competing phases."]}}